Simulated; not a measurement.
{"material": "amorphous Ta₆₃Al₂₄La₁₃ oxide", "nominal_atomic_percent": {"Al": 7.67, "La": 4.15, "O": 68.05, "Ta": 20.13}, "how_its_cells_were_made": "The learned potential PET-MAD-S 1.6 cooled 6 melts of about 100 atoms (starting temperature 4000 to 4400 K) at 88 to 96 K/ps, with its pressure corrected to DFT's, to 45% of their starting temperature, and then to 300 K in a few ps. VASP, in r²SCAN+rVV10 without spin, then relaxed each glass's atoms and volume at 0 K. Springs kept the hot anions from pairing. So fast a quench leaves more disorder than a real glass has, and the composition may really crystallise or unmix.", "cell": "Number 2 of 6. One cell's values scatter about the glass's.", "atoms_in_the_cell": {"Al": 8, "La": 4, "O": 68, "Ta": 20}, "structure": {"method": "A learned potential's quench, last relaxed in r²SCAN+rVV10 by our DFT code.", "cubic_cell_side_angstrom": 11.23, "positions_angstrom": {"Al": [[1.39, 0.12, 9.07], [0.72, 6.2, 3.24], [10.54, 10.48, 6.86], [8.25, 3.64, 3.44], [7.3, 0.17, 0.65], [9.62, 5.98, 5.32], [5.59, 0.78, 3.05], [7.79, 5.48, 0.78]], "La": [[2.13, 3.34, 2.99], [6.48, 8.85, 3.35], [2.75, 7.56, 1.03], [10.17, 0.68, 2.91]], "O": [[10.73, 6.39, 8.99], [8.6, 4.04, 1.72], [0.83, 1.6, 4.1], [2.73, 9.82, 1.12], [4.19, 4.54, 4.34], [1.61, 9.73, 9.66], [10.64, 5.26, 6.56], [4.57, 4.73, 1.36], [8.51, 1.98, 3.9], [2.99, 5.14, 10.6], [5.01, 5.54, 8.86], [4.5, 10.62, 2.95], [3.42, 0.55, 6.68], [9.41, 2.78, 10.57], [6.63, 4.64, 11.01], [11.07, 2.41, 1.61], [0.8, 7.79, 2.46], [9.12, 0.35, 0.77], [5.22, 9.53, 5.33], [7.39, 7.16, 11.0], [2.42, 2.97, 5.55], [7.04, 6.16, 2.27], [4.81, 2.79, 9.76], [11.16, 9.6, 5.37], [5.79, 0.42, 8.24], [10.16, 8.49, 10.38], [4.36, 7.68, 10.18], [10.66, 6.96, 4.3], [0.22, 2.5, 6.59], [9.66, 0.37, 5.7], [7.42, 10.55, 6.65], [3.56, 6.2, 6.64], [5.03, 6.88, 4.02], [0.23, 4.89, 2.16], [1.48, 5.33, 4.87], [6.9, 9.72, 1.04], [3.52, 9.01, 7.58], [8.23, 6.95, 5.87], [5.73, 7.64, 7.45], [9.18, 4.66, 4.38], [7.57, 0.36, 10.12], [9.37, 5.72, 0.0], [6.35, 1.22, 1.58], [9.24, 9.41, 3.23], [0.4, 4.13, 10.64], [2.83, 1.05, 9.22], [2.42, 10.94, 4.66], [0.85, 0.13, 7.32], [2.6, 6.07, 2.93], [9.28, 11.19, 8.43], [4.49, 2.98, 7.06], [6.27, 4.89, 6.18], [5.99, 9.63, 9.72], [6.93, 11.14, 3.96], [5.09, 7.93, 1.51], [6.51, 3.92, 3.64], [2.79, 8.26, 4.94], [2.05, 7.1, 8.59], [1.7, 4.47, 8.11], [2.73, 1.41, 1.95], [0.12, 0.74, 10.07], [0.69, 10.34, 2.81], [1.05, 7.0, 10.85], [8.05, 5.84, 8.55], [8.14, 8.56, 8.73], [4.88, 1.91, 4.21], [6.91, 2.24, 6.06], [10.85, 9.0, 7.8]], "Ta": [[7.42, 10.33, 8.54], [1.32, 5.45, 9.76], [6.0, 8.42, 11.14], [10.37, 3.9, 0.84], [1.61, 1.28, 5.78], [3.58, 9.86, 5.88], [3.99, 7.27, 8.3], [9.09, 7.03, 9.76], [4.89, 4.5, 10.42], [5.36, 3.27, 5.44], [2.62, 10.92, 2.55], [7.0, 6.32, 7.11], [3.27, 6.43, 4.81], [5.47, 5.33, 2.88], [9.54, 0.98, 10.23], [0.51, 8.32, 9.26], [0.91, 4.22, 6.47], [7.85, 0.75, 5.39], [4.36, 1.51, 8.29], [10.92, 8.87, 3.7]]}}, "density": {"method": "The volume that VASP's r²SCAN+rVV10 gave after the learned potential's quench.", "known_error": "It was 4% from the measured density (root mean square) in 45 oxide glasses and dense films.", "g_per_cm3": 6.42}, "thermal_conductivity": {"method": "Calculated by the harmonic theory of Allen and Feldman, in r²SCAN+rVV10 without spin, by our plane-wave PAW DFT code. That relaxed the cell's atoms again at its volume, to 0.003 eV/Å, and found its force constants by perturbation theory, at 500 eV and Γ. They were interpolated to 4×4×4 wavevectors, with the long-ranged forces of the Born charges. A mode's diffusivity sums its couplings to the others by the heat flux, and we gave that sum's delta function a Gaussian's standard deviation of 1.2 meV, which is four spacings of the lower half of the modes. The modes have Bose–Einstein statistics, and the structure is frozen at every temperature. Anharmonicity, the long free paths of sound waves, any electrons' heat and a film's interfaces are left out.", "known_error": "It usually reads low, and it failed its check on films. For about 55 bulk oxide glasses at room temperature, it gave a median 0.8 of the measured value, and 0.65 to 1.1 for eight in ten. About a quarter of those were measured as diffusivities, which we multiplied by our own heat capacities. For 19 oxide and nitride films the median was 0.8 too, but that range was 0.5 to 1.6, and it predicted the changes between one laboratory's films no better than assuming none. In–Zn and In–Ga–Zn oxides read 0.45 to 0.75, and no oxide of Hf or Zr could be checked. Other temperatures are nearly unchecked, and the cold values can be much lower still, as Si₃N₄'s was at 100 K.", "cautions": ["Some of these results are doubtful; see the notes after them."], "at_300_k_w_per_m_k": 0.677, "along_x_y_and_z_at_300_k_w_per_m_k": [0.694, 0.699, 0.638], "by_temperature_w_per_m_k": {"100 K": 0.362, "150 K": 0.48, "200 K": 0.566, "250 K": 0.63, "300 K": 0.677, "400 K": 0.739, "500 K": 0.776, "600 K": 0.798}, "notes_on_the_results": {"cautions": ["In this cell, some interpolated modes away from Γ are imaginary, and are left out."]}}, "dielectric_response": {"method": "Perturbation theory in r²SCAN+rVV10 by our DFT code, on a shifted 2×2×2 mesh, with the ions' part from the harmonic modes at Γ. One soft mode can dominate that part in a cell.", "known_error": "These weren't themselves checked against measurements. In 356 oxide cells both constants were a median 2% above those of a method in VASP, whose static constant erred by about 25% against measured oxides. That one was 1.6 to 1.8 times too high for five of nine films with much La or Zr, and only 0.4 to 0.6 of the four highest measured constants, those of Nb₂O₅, SrTa₂O₆, LaLuO₃ and a bismuth borate.", "electronic_dielectric_constant": 3.76, "static_dielectric_constant": 25.0, "mean_born_charges_e": {"Al": 3.09, "La": 4.36, "O": -2.26, "Ta": 5.58}}, "run_times": ["r²SCAN+rVV10 relaxation, perturbation theory with a field and Allen–Feldman sums in our DFT code (100 atoms): 592 s on 16 vCPUs (AMD EPYC)."]}